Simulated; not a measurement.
{"series": "Exchange of hydroxide, oxide or water for C₂H₆O₂, to give M(VI) with 1 × ethylene glycol, at a net charge of −2", "what_changes": "the element M", "about": "These values are gathered from the members' own records, and the series may have further members that aren't given here. A pair of members is compared in the methods that have both. The methods disagree on it if two put it in opposite orders, each by more than any stated margin, and it's otherwise too close to tell if one is within that margin. Signs are counted likewise. A percentage is null where the mean size is within the margin. Agreement between methods doesn't show that they're right.", "quantities": [{"quantity": "log₁₀ K of exchange, with 12 outer waters", "methods_and_checks": ["Single points in def2-TZVPD and SMD water, with any CCSD(T) in a local approximation (DLPNO) and near its basis limit, on B3LYP-D4's structures and vibrations of the lowest forms that a learned potential proposed, at 25 °C. Any CCSD(T) has ωB97M-V's outer waters. All methods share their arrangements, which scatter by about 6 kJ/mol a solute, so small differences between members may be chance. We found too few measured constants of this sort to check it. As a rough guide, this is the check of our binding constants. Against 553 binding constants that were measured, or follow from measured constants, ωB97M-V's values with 12 outer waters were 2.5 powers of ten off on average (50% of their mean size), with a mean error of +1.8.", {"for": ["W"], "about": "The local approximation can err more for a metal's oxo ions than for other species. On seven such reactions it was within 0.04 eV of canonical CCSD(T) for four, and off by 1.0, 2.2 and 2.3 powers of ten for the rest, the last being for HMnO₄'s pKa with no outer waters, which it puts at −2.0 against the canonical −4.3 (about 50% off)."}], "members": [{"member": "Mo", "note": "[MoO₄]²⁻ + C₂H₆O₂ ⇌ [MoO₃(C₂H₄O₂)(H₂O)]²⁻.", "ωB97M-V": -5.3, "PBE0-D3(BJ)": -7.1, "r²SCAN-D4": -4.5}, {"member": "W", "note": "[WO₄]²⁻ + C₂H₆O₂ ⇌ [WO₃(C₂H₄O₂)(H₂O)]²⁻.", "ωB97M-V": -1.2, "PBE0-D3(BJ)": -3.9, "r²SCAN-D4": -0.6, "CCSD(T)": -1.7}], "agreement": {"margin": 0.5, "all methods": {"on_each_member's_sign": {"agree": 2, "disagree": 0}, "on_each_pair's_order": {"agree": 1, "disagree": 0}}, "PBE0-D3(BJ) against ωB97M-V": {"on_each_member's_sign": {"agree": 2, "disagree": 0}, "on_each_pair's_order": {"agree": 1, "disagree": 0}, "mean_difference": -2.25, "mean_absolute_difference_as_percent_of_the_mean_size": 69.2, "mean_absolute_difference_in_changes_between_members_as_percent_of_their_mean_size": 22.0}, "r²SCAN-D4 against ωB97M-V": {"on_each_member's_sign": {"agree": 2, "disagree": 0}, "on_each_pair's_order": {"agree": 1, "disagree": 0}, "mean_difference": 0.7, "mean_absolute_difference_as_percent_of_the_mean_size": 21.5, "mean_absolute_difference_in_changes_between_members_as_percent_of_their_mean_size": 4.9}}}, {"quantity": "log₁₀ K of exchange, with no outer waters", "methods_and_checks": ["Single points in def2-TZVPD and SMD water, with any CCSD(T) in a local approximation (DLPNO) and near its basis limit, on B3LYP-D4's structures and vibrations of the lowest forms that a learned potential proposed, at 25 °C. Each species' form was chosen by ωB97M-V, allowing for outer waters, and so needn't be its lowest without them, or in another method. We found too few measured constants of this sort to check it. As a rough guide, this is the check of our binding constants. Against 553 binding constants that were measured, or follow from measured constants, ωB97M-V's values with no outer waters were 9.3 powers of ten off on average (185% of their mean size), with a mean error of +9.3.", "The local approximation can err more for a metal's oxo ions than for other species. On seven such reactions it was within 0.04 eV of canonical CCSD(T) for four, and off by 1.0, 2.2 and 2.3 powers of ten for the rest, the last being for HMnO₄'s pKa with no outer waters, which it puts at −2.0 against the canonical −4.3 (about 50% off)."], "members": [{"member": "Mo", "note": "[MoO₄]²⁻ + C₂H₆O₂ ⇌ [MoO₃(C₂H₄O₂)]²⁻ + H₂O.", "ωB97M-V": -7.1, "PBE0-D3(BJ)": -7.3, "r²SCAN-D4": -5.6, "LC-ωPBE-D3(BJ)": -7.2, "CCSD(T)": -5.5}, {"member": "W", "note": "[WO₄]²⁻ + C₂H₆O₂ ⇌ [WO₃(C₂H₄O₂)(H₂O)]²⁻.", "ωB97M-V": -6.4, "PBE0-D3(BJ)": -7.5, "r²SCAN-D4": -5.1, "LC-ωPBE-D3(BJ)": -6.8, "CCSD(T)": -6.9}], "agreement": {"margin": 0.5, "all methods": {"on_each_member's_sign": {"agree": 2, "disagree": 0}, "on_each_pair's_order": {"agree": 0, "disagree": 1}}, "PBE0-D3(BJ) against ωB97M-V": {"on_each_member's_sign": {"agree": 2, "disagree": 0}, "on_each_pair's_order": {"agree": 0, "disagree": 0, "too_close_to_tell": 1}, "mean_difference": -0.65, "mean_absolute_difference_as_percent_of_the_mean_size": 9.6, "mean_absolute_difference_in_changes_between_members_as_percent_of_their_mean_size": 128.6}, "r²SCAN-D4 against ωB97M-V": {"on_each_member's_sign": {"agree": 2, "disagree": 0}, "on_each_pair's_order": {"agree": 0, "disagree": 0, "too_close_to_tell": 1}, "mean_difference": 1.4, "mean_absolute_difference_as_percent_of_the_mean_size": 20.7, "mean_absolute_difference_in_changes_between_members_as_percent_of_their_mean_size": 28.6}, "LC-ωPBE-D3(BJ) against ωB97M-V": {"on_each_member's_sign": {"agree": 2, "disagree": 0}, "on_each_pair's_order": {"agree": 0, "disagree": 0, "too_close_to_tell": 1}, "mean_difference": -0.25, "mean_absolute_difference_as_percent_of_the_mean_size": 3.7, "mean_absolute_difference_in_changes_between_members_as_percent_of_their_mean_size": 42.9}, "CCSD(T) against ωB97M-V": {"on_each_member's_sign": {"agree": 2, "disagree": 0}, "on_each_pair's_order": {"agree": 0, "disagree": 1}, "mean_difference": 0.55, "mean_absolute_difference_as_percent_of_the_mean_size": 15.6, "mean_absolute_difference_in_changes_between_members_as_percent_of_their_mean_size": 300.0}}}, {"quantity": "the product's shortest bond from the centre to that ligand, in Å", "methods_and_checks": ["B3LYP-D4 in C-PCM water, with no outer waters. Each species' form was chosen by ωB97M-V, allowing for outer waters, and so needn't be its lowest without them, or in another method."], "members": [{"member": "Mo", "note": "In [MoO₃(C₂H₄O₂)]²⁻.", "B3LYP-D4": 2.042}, {"member": "W", "note": "In [WO₃(C₂H₄O₂)(H₂O)]²⁻.", "B3LYP-D4": 2.066}]}]}